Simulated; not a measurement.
{"formula": "IrSe2", "space_group": "Pnma", "property": "the paramagnet's gap, local moments and mass enhancement, from its d electrons' repulsion", "method": {"name": "DFT+DMFT, starting from the crystal as relaxed in r²SCAN", "program": "w2dynamics 1.1.5; Quantum ESPRESSO 7.5; TRIQS 4.0.2", "settings": {"double_counting": "fixed", "bands": "pbesol", "kelvin": 600, "anion_u": true}, "run_in": "PBEsol+DMFT at 600 K with a fixed double counting", "by_quantity": ["band gap: PBEsol+DMFT at 600 K with a fixed double counting, paramagnetic"], "in_general": "Dynamical mean-field theory solves open d shells' density–density repulsion by quantum Monte Carlo, without magnetic order, spin–orbit coupling or correlations between atoms. It starts from DFT, with a fixed U lowering anions' p levels. U is from linear response (±0.5 eV), and J 70% of the atom's. Gaps are mostly within 1 eV of measurement (Fe₂O₃'s is nearly doubled), γ within about threefold. Some Mott insulators stay metallic. This calculation starts from PBEsol's bands. In our tests its gaps on r²SCAN's and PBEsol's bands differed by up to about 0.8 eV, either way. On r²SCAN's its γ was lower in 9 of 10 metals, typically by 15%, and so further below measurement in 8. On r²SCAN's bands over a third of the high-spin oxides of Mn, Fe and Co didn't settle, and so got no values. On PBEsol's, the fluoride MnF₂'s gap is 2 to 4 eV too narrow. Quantum ESPRESSO gives the bands and U. TRIQS gives the orbitals and lattice sums, and w2dynamics the Monte Carlo, which TRIQS repeats. Our own scripts run the loop, fit the self-energy, and derive gaps, masses and γ.", "caveats": ["A broad band may give none, though it holds many states. The gap is found from a self-energy that is continued from imaginary frequencies, so gaps that differ by under about 0.4 eV may differ only by noise.", "Hund's coupling, the double counting and the use of a U on anions were chosen here to suit measured gaps, masses and heat capacities, perhaps including this crystal's."]}, "structure": {"cell": {"a": 21.147, "b": 3.762, "c": 5.98}, "sites": [["Ir", "4c", 0.0764, 0.25, 0.0692], ["Ir", "4c", 0.3048, 0.25, 0.057], ["Se", "4c", 0.1223, 0.25, 0.4501], ["Se", "4c", 0.2617, 0.25, 0.6814], ["Se", "4c", 0.3614, 0.25, 0.4264], ["Se", "4c", 0.491, 0.25, 0.7236]], "relaxed_in": "r²SCAN", "starting_structure": "a measured one from the Crystallography Open Database"}, "values": {"paramagnet's_state_by_DMFT_(insulator_semimetal_bad_metal_damped_metal_or_Fermi_liquid)": "insulator", "paramagnet's_gap_by_DMFT_in_eV": 0.4, "magnetic_ions'_share_of_the_states_at_the_poorer_edge_of_the_gap_by_DMFT_taken_as_0_if_there_is_no_gap_or_a_wide_band_sets_it_in_%": 0, "mass_enhancement_by_DMFT": null, "electronic_heat_capacity_coefficient_γ_by_DMFT_per_formula_unit_in_mJ/(mol_K²)": null, "paramagnet's_largest_lasting_local_moment_along_one_axis_by_DMFT_in_μB": 0.0, "largest_instantaneous_local_moment_along_one_axis_by_DMFT_in_μB": 1.25}, "notes_on_the_results": {"notes": ["DFT+DMFT of the paramagnet at 600 K, by w2dynamics and TRIQS on Quantum ESPRESSO's PBEsol bands without spin. The p levels are lowered by a fixed U, from linear response in other compounds: 3 eV on Se. The d shells have U from linear response and J at 70% of the free atom's: 4.4 and 0.60 eV for Ir1; 4.5 and 0.60 eV for Ir2. Spin–orbit coupling is left out, though in Ir it can decide the state. The double counting is fixed at the bands' own d counts, which holds the shells near those, in place of the density's feedback.", "The paramagnet is an insulator, with a gap of 0.4 eV, where the bands have a gap of 0.4 eV. In their nearest 0.5 eV, the main bodies of states are 22% Ir1 d and 11% Ir2 d on the filled side and 17% Ir1 d and 23% Ir2 d on the empty one.", "Ir1's d shell holds 7.86 electrons with its share of the bonds (7.82 in the bands), and that number fluctuates by ±0.89. Electrons in each orbital, lowest level first: t₂g 1.84; t₂g 1.84; t₂g 1.92; eg 1.10; eg 1.16.", "Ir1's moment is 1.25 μB at any instant, as a root mean square along one axis, and 0.03 μB of that lasts rather than being screened. Its d states peak at about −4.9, −1.9 and +1.8 eV from the middle of the gap.", "Ir2's d shell holds 7.91 electrons with its share of the bonds (7.87 in the bands), and that number fluctuates by ±0.89. Electrons in each orbital, lowest level first (x lies along a, and z at right angles to a and b): t₂g 1.85; t₂g 1.86; t₂g (dx²−y²) 1.91; eg 1.13; eg 1.16.", "Ir2's moment is 1.24 μB at any instant, as a root mean square along one axis, and 0.03 μB of that lasts rather than being screened. Its d states peak at about −5.3, −2.4 and +1.4 eV from the middle of the gap. Peaks that lie over 1 eV away are rough, and may merge. A broad band may give none, though it holds many states. The gap is found from a self-energy that is continued from imaginary frequencies, so gaps that differ by under about 0.4 eV may differ only by noise."]}, "run_times": {"this_calculation": ["Quantum ESPRESSO, DFPT@PBEsol linear-response Hubbard U with its ground state (24 atoms, 2 perturbed atoms, coarse k- and q-meshes): 98 min on 16 vCPUs (AMD EPYC)."]}}